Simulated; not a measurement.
{"material": "amorphous SiO₂/largely crystalline HfO₂ with an oxide layer of Li", "family": "dipole layers between amorphous silica and largely crystalline hafnia", "design": {"dopant": "Li", "codopant": null, "share": 50}, "added_cations_1e14_per_cm2": {"Li": 7.26}, "method": "Learned potentials made this structure. NEP89 quenched the two films, and PET-MAD relaxed them, and then, with every mass set to 25 u, melted the middle of the stack at 5000 K, held it at 3200 K for 4.5 ps, cooled it to 1400 K in 9 ps and then to 100 K, and relaxed it. r²SCAN at 500 eV (PAW, Γ point, dipole correction) then relaxed it for up to 12 steps, towards 0.12 eV/Å. Atoms tagged 0 stayed where the potentials put them, and those tagged 2 moved as one body. The undoped stacks' and crystalline oxides' values were calculated beforehand in the DFT code, with the same PAW files. A threshold shift is the vacuum step of a blank, which is the same stack with a layer of HfO₂, less this stack's.", "check_against_measurements": "This method missed its check: for six elements, differences between mean shifts were 0.32 V off, where 0.25 was allowed and predicting no change gives 0.44. That supports a large change's direction, and not its size. The other quantities are unchecked. No measured shift was compared for Li.", "limits": "There is no silicon channel, gate metal or fixed charge, and the layer was put at the interface by hand. The potentials have no explicit long-range electrostatics. PET-MAD's energies favour large dipoles more than r²SCAN's do, so it probably exaggerates differences between layers. The slab's free faces can set its gap. The melt's height is fixed by an assumed volume for each oxide, which the added thickness mostly repeats.", "note": "This is one small glass. Its step scatters from glass to glass by 0.6 to 1.2 V, depending on the layer, so only the mean of many is a prediction. A state's shares are as the DFT code divides it among the atoms, and another division would give other shares.", "zero_of_the_shifts": "The blank only adds HfO₂ to HfO₂, which should shift nothing, yet its vacuum step lies 0.26 ± 0.05 V from that of the stack with no layer, for an unknown cause. So the zero of these shifts is unsure by about that much, and those from the blank were mostly more negative than the measured ones.", "threshold_shift_of_all_cells_V": {"mean": -0.852, "standard_error": 0.079, "cells": 126, "mean_from_the_stack_with_no_layer": -0.586}, "r2SCAN": {"vacuum_step_hafnia_less_silica_eV": -0.513, "slab_gap_eV": 4.493, "highest_filled_state_shares": {"Si": 0.0, "O": 0.95, "Hf": 0.05, "Li": 0.0}, "lowest_empty_state_shares": {"Si": 0.14, "O": 0.63, "Hf": 0.14, "Li": 0.09}, "threshold_shift_V": -1.509, "largest_force_left_eV_per_angstrom": 0.096, "dopants": {"Li": {"effective_coordination_number": 2.87, "oxygen_bond_angstrom": 1.978, "share_of_its_oxygens_on_Si": 0.48, "share_of_its_oxygens_on_Hf": 0.62}}, "Si_O_Si_bridges": 43, "oxygens_on_one_Si": 10, "O_O_bonds": 0}, "structure_from_the_learned_potentials": {"cell_angstrom": [10.5, 10.5, 27.0], "elements": "Si O O Si O O Si O O O O O O O O O O O Si Si O Si O O O O Si Si O O Si O O Si Si O Si O Si Si O O O O Si Si O O O O O O O Si Si O O O Si Si Si O O Si O O O Si O O O Si O Hf Hf O Hf O O O Hf O O Hf O O O O O O Hf Hf Hf O O O O Hf O Hf Hf O O Hf Hf O O Hf O Hf Hf O Hf O Hf O Hf O O O O O Hf O O Hf O O O Hf O O O O O O O O O O O Hf O Hf Li Li Li Li Li Li O O O O Li Li", "tags": "110110010111001001101111011001000100010100000111100100100011011010001010111222122112212221121211222211121221122221121111221122121121211221221112111111111111", "positions_angstrom": [[2.851, 9.469, 10.862], [3.572, 6.779, 9.564], [6.627, 9.704, 5.264], [9.048, 0.566, 13.084], [7.845, 5.977, 12.233], [6.718, 4.893, 7.458], [4.509, 2.993, 8.171], [5.9, 2.902, 9.022], [7.6, 8.615, 7.556], [5.994, 0.311, 14.433], [5.299, 6.083, 11.458], [1.471, 9.174, 10.073], [5.556, 5.339, 5.12], [1.045, 4.351, 5.781], [3.998, 9.904, 9.794], [8.348, 3.036, 8.121], [1.243, 9.675, 5.395], [7.312, 4.864, 9.997], [1.065, 5.766, 11.06], [0.204, 8.68, 6.171], [3.581, 8.252, 11.668], [6.898, 9.392, 14.319], [2.36, 0.071, 11.945], [0.743, 6.814, 9.864], [4.457, 6.346, 7.24], [5.186, 3.631, 14.093], [3.835, 6.736, 11.152], [7.862, 9.688, 6.341], [9.864, 2.401, 6.084], [1.094, 4.312, 10.414], [4.021, 10.445, 8.28], [7.293, 3.114, 5.673], [2.915, 6.08, 5.147], [0.492, 2.97, 9.706], [3.371, 5.82, 8.303], [4.822, 3.277, 6.591], [7.117, 3.914, 8.701], [10.093, 0.39, 11.831], [1.555, 5.878, 6.037], [6.883, 6.13, 10.93], [3.652, 4.265, 8.72], [3.831, 10.454, 5.16], [1.917, 5.953, 7.618], [3.85, 1.557, 8.37], [6.113, 4.17, 6.119], [1.095, 1.073, 11.654], [6.978, 7.528, 10.094], [9.337, 4.434, 13.965], [10.483, 2.321, 16.261], [1.891, 1.73, 6.013], [5.171, 9.845, 7.299], [1.373, 1.661, 10.18], [8.015, 0.734, 6.829], [0.844, 2.901, 6.518], [9.158, 5.889, 13.239], [9.223, 9.119, 5.663], [2.683, 10.059, 7.445], [0.941, 3.118, 8.131], [0.346, 8.31, 9.305], [7.77, 8.742, 9.224], [2.395, 0.167, 5.958], [2.594, 5.854, 11.772], [0.036, 5.957, 12.295], [8.362, 2.306, 6.65], [9.947, 0.71, 14.428], [4.749, 7.971, 5.241], [0.517, 7.113, 5.78], [4.431, 6.442, 5.626], [9.307, 8.451, 9.719], [0.293, 8.938, 7.778], [9.544, 2.739, 10.328], [5.069, 9.499, 5.7], [0.026, 5.685, 16.147], [6.54, 2.216, 17.798], [9.309, 0.441, 16.482], [3.762, 9.181, 20.06], [4.879, 7.432, 20.349], [6.244, 0.429, 21.821], [2.272, 7.413, 17.35], [3.76, 5.686, 20.061], [4.877, 0.431, 20.346], [7.668, 0.448, 17.716], [8.023, 9.803, 13.127], [7.542, 9.175, 21.45], [3.762, 2.183, 20.059], [10.31, 7.364, 18.198], [9.012, 5.678, 20.061], [6.288, 2.175, 19.863], [8.686, 0.425, 21.872], [7.704, 3.895, 17.96], [9.156, 7.37, 16.281], [2.294, 9.179, 21.454], [1.248, 5.702, 17.797], [3.438, 3.933, 21.873], [2.398, 3.846, 14.722], [5.178, 3.941, 18.079], [8.686, 3.924, 21.87], [4.876, 3.934, 20.347], [8.691, 7.427, 21.878], [7.539, 2.174, 21.447], [6.533, 2.226, 14.376], [8.036, 1.877, 12.957], [5.156, 2.169, 16.208], [2.291, 2.181, 21.449], [4.096, 0.302, 16.361], [0.995, 3.932, 21.823], [9.013, 9.175, 20.06], [1.165, 9.062, 17.792], [2.587, 4.351, 17.31], [10.13, 7.427, 20.352], [10.126, 3.926, 20.347], [1.042, 9.17, 19.869], [7.542, 5.676, 21.45], [10.317, 9.134, 16.253], [6.442, 9.132, 17.739], [3.443, 7.434, 21.88], [1.307, 2.132, 14.694], [5.251, 7.393, 18.292], [7.873, 5.634, 16.157], [7.324, 10.104, 9.902], [6.29, 9.173, 19.865], [6.25, 7.427, 21.823], [4.107, 4.026, 16.105], [2.8, 0.997, 14.974], [6.245, 3.93, 21.821], [2.291, 5.682, 21.453], [10.367, 0.344, 18.174], [1.038, 2.175, 19.865], [7.832, 2.359, 15.907], [9.157, 4.045, 16.517], [6.289, 5.677, 19.865], [2.542, 10.402, 17.429], [1.039, 5.675, 19.867], [10.33, 4.108, 18.198], [7.77, 9.279, 15.74], [3.437, 0.433, 21.871], [9.011, 2.174, 20.057], [6.166, 8.129, 13.757], [1.0, 7.426, 21.828], [0.996, 0.431, 21.822], [7.682, 7.538, 17.707], [6.461, 5.726, 17.72], [5.027, 9.076, 16.311], [10.127, 0.426, 20.347], [6.094, 6.463, 14.535], [0.875, 5.157, 14.486], [6.805, 9.236, 11.597], [4.075, 7.43, 16.836], [3.528, 3.922, 13.155], [9.214, 3.255, 12.159], [9.17, 7.128, 14.251], [5.091, 5.745, 16.117], [5.171, 0.482, 18.19], [1.12, 2.282, 12.726], [8.426, 1.171, 10.0], [0.85, 2.267, 18.032]]}, "structure_after_r2SCAN": {"cell_angstrom": [10.5, 10.5, 27.0], "elements": "Si O O Si O O Si O O O O O O O O O O O Si Si O Si O O O O Si Si O O Si O O Si Si O Si O Si Si O O O O Si Si O O O O O O O Si Si O O O Si Si Si O O Si O O O Si O O O Si O Hf Hf O Hf O O O Hf O O Hf O O O O O O Hf Hf Hf O O O O Hf O Hf Hf O O Hf Hf O O Hf O Hf Hf O Hf O Hf O Hf O O O O O Hf O O Hf O O O Hf O O O O O O O O O O O Hf O Hf Li Li Li Li Li Li O O O O Li Li", "tags": "110110010111001001101111011001000100010100000111100100100011011010001010111222122112212221121211222211121221122221121111221122121121211221221112111111111111", "positions_angstrom": [[2.842, 9.51, 10.861], [3.562, 6.808, 9.544], [6.627, 9.704, 5.264], [9.084, 0.649, 12.932], [7.855, 6.074, 12.162], [6.718, 4.893, 7.458], [4.509, 2.993, 8.171], [5.895, 2.911, 9.022], [7.6, 8.615, 7.556], [6.068, 0.516, 14.247], [5.292, 6.119, 11.43], [1.468, 9.194, 10.072], [5.556, 5.339, 5.12], [1.045, 4.351, 5.781], [3.997, 9.911, 9.791], [8.348, 3.036, 8.121], [1.243, 9.675, 5.395], [7.289, 4.88, 9.985], [1.105, 5.761, 11.027], [0.204, 8.68, 6.171], [3.563, 8.292, 11.667], [6.902, 9.554, 14.151], [2.368, 0.124, 11.938], [0.733, 6.829, 9.87], [4.457, 6.346, 7.24], [5.355, 3.862, 13.847], [3.841, 6.799, 11.126], [7.862, 9.688, 6.341], [9.864, 2.401, 6.084], [1.235, 4.34, 10.343], [4.021, 10.445, 8.28], [7.293, 3.114, 5.673], [2.915, 6.08, 5.147], [0.553, 3.005, 9.699], [3.371, 5.82, 8.303], [4.822, 3.277, 6.591], [7.117, 3.914, 8.701], [10.123, 0.423, 11.68], [1.555, 5.878, 6.037], [6.874, 6.171, 10.883], [3.652, 4.265, 8.72], [3.831, 10.454, 5.16], [1.917, 5.953, 7.618], [3.85, 1.557, 8.37], [6.113, 4.17, 6.119], [1.113, 1.124, 11.594], [6.941, 7.549, 10.028], [9.165, 4.502, 13.905], [10.615, 2.581, 16.0], [1.891, 1.73, 6.013], [5.171, 9.845, 7.299], [1.42, 1.674, 10.114], [8.015, 0.734, 6.829], [0.844, 2.901, 6.518], [9.164, 5.954, 13.164], [9.223, 9.119, 5.663], [2.683, 10.059, 7.445], [0.941, 3.118, 8.131], [0.338, 8.327, 9.313], [7.766, 8.772, 9.216], [2.395, 0.167, 5.958], [2.618, 5.909, 11.764], [0.08, 5.849, 12.27], [8.362, 2.306, 6.65], [9.976, 0.847, 14.246], [4.749, 7.971, 5.241], [0.517, 7.113, 5.78], [4.431, 6.442, 5.626], [9.296, 8.45, 9.712], [0.293, 8.938, 7.778], [9.605, 2.836, 10.316], [5.069, 9.499, 5.7], [0.146, 5.899, 15.854], [6.692, 2.428, 17.541], [9.451, 0.688, 16.26], [3.892, 9.405, 19.784], [5.009, 7.656, 20.073], [6.374, 0.654, 21.545], [2.368, 7.58, 17.019], [3.89, 5.91, 19.785], [5.007, 0.655, 20.07], [7.795, 0.643, 17.471], [8.056, 9.902, 12.972], [7.673, 9.399, 21.174], [3.892, 2.408, 19.783], [10.436, 7.558, 17.924], [9.142, 5.902, 19.785], [6.418, 2.4, 19.587], [8.817, 0.649, 21.596], [7.797, 4.124, 17.678], [9.251, 7.594, 16.074], [2.424, 9.404, 21.178], [1.359, 5.881, 17.516], [3.568, 4.157, 21.597], [2.548, 4.292, 14.369], [5.27, 4.165, 17.814], [8.817, 4.148, 21.595], [5.006, 4.158, 20.071], [8.822, 7.651, 21.602], [7.669, 2.399, 21.171], [6.663, 2.438, 14.151], [8.1, 1.965, 12.723], [5.345, 2.412, 15.956], [2.421, 2.406, 21.173], [4.276, 0.526, 16.078], [1.125, 4.156, 21.547], [9.143, 9.399, 19.784], [1.286, 9.251, 17.51], [2.633, 4.444, 16.996], [10.261, 7.651, 20.076], [10.257, 4.151, 20.072], [1.172, 9.394, 19.594], [7.672, 5.9, 21.174], [10.401, 9.344, 16.013], [6.565, 9.323, 17.471], [3.573, 7.658, 21.604], [1.478, 2.604, 14.499], [5.343, 7.619, 18.008], [7.946, 5.892, 15.918], [7.336, 10.137, 9.886], [6.42, 9.397, 19.59], [6.38, 7.651, 21.547], [4.236, 4.225, 15.849], [3.003, 1.548, 14.832], [6.375, 4.154, 21.545], [2.421, 5.906, 21.177], [10.548, 0.578, 17.906], [1.168, 2.399, 19.589], [7.977, 2.525, 15.682], [9.241, 4.272, 16.217], [6.419, 5.901, 19.589], [2.691, 10.502, 17.029], [1.17, 5.9, 19.591], [10.427, 4.342, 17.923], [7.807, 9.386, 15.534], [3.567, 0.657, 21.595], [9.141, 2.398, 19.781], [6.164, 8.334, 13.475], [1.13, 7.65, 21.552], [1.126, 0.656, 21.546], [7.804, 7.739, 17.533], [6.55, 5.95, 17.46], [5.169, 9.277, 16.004], [10.257, 0.65, 20.072], [6.173, 6.646, 14.289], [1.276, 5.772, 14.238], [6.797, 9.207, 11.603], [4.179, 7.666, 16.538], [3.767, 4.31, 12.888], [9.357, 3.333, 12.131], [9.282, 7.28, 14.035], [5.164, 5.959, 15.854], [5.275, 0.696, 17.892], [1.084, 2.4, 12.58], [8.494, 1.196, 10.13], [1.022, 2.614, 17.75]]}, "run_times": ["melt and quench of 2 cells with the learned potential PET-MAD, 64 runs (156 atoms): 1,979 to 5,468 s each on 4 vCPUs (AMD EPYC, Intel Xeon).", "r²SCAN relaxation, 126 runs (156 atoms): 79 to 797 s each on 16 vCPUs (AMD EPYC, Intel Xeon).", "HSE06 single point, 4 runs (156 atoms): 360 to 636 s each on 16 vCPUs (AMD EPYC, Intel Xeon)."]}